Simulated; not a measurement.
{"formula": "K3ZnBr5", "space_group": "I4/mcm", "property": "spin–orbit splittings at the band edges", "method": {"name": "r²SCAN with spin–orbit coupling", "program": "dft", "known_error": "In our tests on 11 semiconductors with no atom heavier than tellurium, r²SCAN's split-off energies were typically 5% under the measured ones (in Carrier and Wei, arXiv:cond-mat/0403409), while its gaps are usually too narrow, and its spin splittings have had only one test against measurement (Sakano et al., arXiv:1205.3005)."}, "notes": ["The bands, and so the gap, were made self-consistent with spin–orbit coupling, with no atom moved.", "The crystal has an inversion, which with time reversal keeps every level twofold, so no band's spins are split.", "Coordinates of k are in the reciprocal axes of the conventional cell.", "The remaining notes are on the crystal's structure and ground state.", "The gap of a halide in r²SCAN+rVV10 is typically 25 to 35% too narrow, by our tests."], "structure": {"cell": {"a": 8.735, "c": 14.628}, "sites": [["K", "4a", 0, 0, 0.25], ["K", "8h", 0.1555, 0.6555, 0], ["Zn", "4b", 0, 0.5, 0.25], ["Br", "4c", 0, 0, 0], ["Br", "16l", 0.1523, 0.6523, 0.351]], "relaxed_in": "r²SCAN+rVV10", "starting_structure": "a calculated one from the Alexandria database"}, "values": {"r²SCAN_gap_without_the_coupling_eV": 4.13, "r²SCAN_gap_with_the_coupling_eV": 4.08, "valence_top_at": "near k = (0.01, 0, 0.98)", "conduction_bottom_at": "Γ", "valence_spin_splitting_meV": 0, "valence_spin_splitting_coefficient_α_eV_Å": 0, "conduction_spin_splitting_meV": 0, "conduction_spin_splitting_coefficient_α_eV_Å": 0}, "ground_state": {"method": "r²SCAN+rVV10", "program": "dft", "energy_above_hull_meV_per_atom": 7, "magnetic_order": "none"}, "notes_on_the_results": {"notes": ["Without the coupling, the valence edge at the zone-boundary point k = (0, 0, 1) has three levels within 208 meV. With it, the second pair of levels there lies 159 meV lower than the first, and the third 288 meV lower. The closest fit to one threefold level has a split-off energy of 155 meV. That doesn't count as a value, since without the coupling another level lies only 164 meV beyond them, and may be among those pairs.", "Without the coupling, the conduction edge isn't a threefold level that lies clear of the other bands, so it gets no split-off energy."]}, "run_times": {"this_property": ["r²SCAN single point, 2 runs (18 atoms): 15 s (75 k-points) and 16 s (16 k-points) on 4 vCPUs (Intel Xeon).", "r²SCAN single point with band energies (18 atoms, 16 k-points, bands at 38 k-points): 9 s on 16 vCPUs (Intel Xeon).", "r²SCAN single point with band energies (18 atoms, 16 k-points, bands at 12 k-points): 25 s on 4 vCPUs (Intel Xeon).", "r²SCAN+SOC single point with band energies (18 atoms, 16 k-points, with a search for the band edges over many further k-points): 23 s on 16 vCPUs (Intel Xeon).", "Together these used 12 vCPU-minutes."]}}